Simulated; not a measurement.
{"formula": "Cs2IrCl6", "space_group": "Fm-3m", "property": "band gap and magnetic moments under pressure", "method": {"name": "r²SCAN+rVV10, from cells of slightly less and more volume with the shape and atoms relaxed, at 0 K", "program": "dft", "known_error": "In our tests of r²SCAN on nine mostly stiff crystals without moments, the gap's dE/d ln V was on average 1.0 eV from the measured one and its dE/dP 7 meV per GPa, though a soft crystal's error per GPa can be many times that, and those tests say nothing of a magnet's slopes."}, "notes": ["The slopes leave out spin–orbit coupling, which can change them.", "The remaining notes are on the crystal's structure and ground state.", "Without a U, the gap in r²SCAN+rVV10 of a compound with moments on an open d shell can be several times too narrow.", "The magnetic orders were compared without spin–orbit coupling, which is strong on Ir, and can change which is lowest.", "r²SCAN+rVV10 can choose the wrong magnetic order, or give one to a crystal that really has none."], "caution": "Some of these results are doubtful; see the notes after them.", "structure": {"cell": {"a": 10.111}, "sites": [["Cs", "8c", 0.25, 0.25, 0.25], ["Ir", "4a", 0, 0, 0], ["Cl", "24e", 0.231, 0, 0]], "relaxed_in": "r²SCAN+rVV10", "starting_structure": "a calculated one from the Materials Project"}, "values": {"gap_slope_with_pressure_meV_per_GPa": -64.5, "gap_slope_with_log_volume_eV": 1.03, "least_direct_gap_slope_with_log_volume_eV": 0.61, "log_moment_slope_with_log_volume": 0.12, "hydrostatic_bulk_modulus_GPa": 16.0}, "ground_state": {"method": "r²SCAN+rVV10", "program": "dft", "energy_above_hull_meV_per_atom": 0, "band_gap_eV": 0.12, "band_gap_with_spin_orbit_eV": 0.11, "magnetic_order": "ferromagnetic", "kind_of_order_is_decided_in_this_method": false}, "notes_on_the_results": {"notes": ["With 1% less and more volume (steps of 0.01 in ln V), and the shape and atoms relaxed, in the same magnetic order, the pressure changes by +0.16 and −0.16 GPa, which is a bulk modulus of 16.0 GPa.", "The r²SCAN+rVV10 gap changes by −11 meV when squeezed and by +10 meV when stretched, so dE/d ln V is 1.03 eV and dE/dP is −64.5 meV per GPa.", "The least direct gap changes by −6 meV when squeezed and by +6 meV when stretched, so its dE/d ln V is 0.61 eV and its dE/dP is −38.1 meV per GPa.", "The integral of the spin density's size, which is 0.12 μB per atom, changes by −0.12% when squeezed and by +0.11% when stretched, so d ln m/d ln V is 0.12. The net moment doesn't change.", "Its elastic constants didn't settle whether the structure is mechanically stable, and these results are for it with its symmetry kept.", "A slope of under 1 eV in the volume is within the method's error, so even its sign is unsure.", "The remaining notes are on the crystal's structure and ground state.", "A distortion to a lower symmetry strains the crystal by up to 0.3%, which is averaged out in the structure that is given.", "Spin–orbit coupling takes the ground state's largest spin moment from 0.56 to 0.29 μB."]}, "run_times": {"this_property": ["r²SCAN+rVV10 relaxation in a fixed cell, 5 runs (9 atoms, 196 k-points, spin-polarised): from 9 s (1 step) to 20 s (3 steps) on 16 vCPUs (AMD EPYC), summing to 71 s.", "r²SCAN+rVV10 single point with band energies, 3 runs (9 atoms, 196 k-points, bands at 62 k-points, spin-polarised): 11 to 13 s each on 16 vCPUs (AMD EPYC), summing to 36 s.", "Together these used 29 vCPU-minutes."]}}